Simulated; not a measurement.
{"formula": "CaCO3", "space_group": "Pnma", "property": "cell", "units": {"volume": "Å³ per atom", "a": "Å", "b": "Å", "c": "Å"}, "notes": ["The measured volume is a single paper's, mostly at room temperature, and other papers' can differ from it by 1 or 2%.", "A calculated cell leaves out zero-point and thermal expansion, unless its method names them.", "The starting structure is a measured one from the Crystallography Open Database, with 20 atoms in the primitive cell.", "A method without structure_from relaxed the crystal itself. Its time sums all of its runs on this crystal, with any search of magnetic orders. A method with structure_from starts from that ground state, whose runs its time leaves out, and so does one with relaxed_again_from, which then relaxes the crystal by its own method. Runs on elements and free atoms, which many crystals share, are mostly left out too. Machines differ, so like runs' times can differ severalfold. K-points are counted before symmetry."], "calculated": {"the local density approximation": [{"method": "LDA", "program": "dft", "values": {"volume": 10.52, "a": 5.52, "b": 4.876, "c": 7.82}, "vCPU_hours": 0.084, "longest_run": "LDA relaxation (20 atoms, 54 k-points, 6 steps): 34 s on 4 vCPUs (Intel Xeon)"}], "GGAs": [{"method": "BLYP", "program": "dft", "values": {"volume": 12.05, "a": 5.906, "b": 5.046, "c": 8.088}, "vCPU_hours": 0.098, "longest_run": "BLYP relaxation (20 atoms, 54 k-points, 16 steps): 50 s on 4 vCPUs (AMD EPYC)"}, {"method": "PBE", "program": "dft", "values": {"volume": 11.68, "a": 5.817, "b": 5.006, "c": 8.023}, "vCPU_hours": 0.092, "longest_run": "PBE relaxation (20 atoms, 54 k-points, 10 steps): 30 s on 4 vCPUs (AMD EPYC)"}, {"method": "PBEsol", "program": "dft", "values": {"volume": 11.09, "a": 5.663, "b": 4.941, "c": 7.925}, "vCPU_hours": 0.067, "longest_run": "PBEsol single point (20 atoms, 54 k-points, spin-polarised): 20 s on 4 vCPUs (Intel Xeon)"}, {"method": "revPBE", "program": "dft", "values": {"volume": 12.2, "a": 5.944, "b": 5.06, "c": 8.111}, "vCPU_hours": 0.096, "longest_run": "revPBE relaxation (20 atoms, 54 k-points, 11 steps): 37 s on 4 vCPUs (AMD EPYC)"}, {"method": "RPBE", "program": "dft", "values": {"volume": 12.36, "a": 5.985, "b": 5.076, "c": 8.136}, "vCPU_hours": 0.096, "longest_run": "RPBE relaxation (20 atoms, 54 k-points, 11 steps): 38 s on 4 vCPUs (AMD EPYC)"}], "GGAs with dispersion forces": [{"method": "PBE+D3", "program": "dft", "values": {"volume": 11.32, "a": 5.726, "b": 4.974, "c": 7.95}, "vCPU_hours": 0.061, "longest_run": "PBE+D3 relaxation (20 atoms, 54 k-points, 7 steps): 22 s on 4 vCPUs (AMD EPYC)"}, {"method": "revPBE+D3", "program": "dft", "values": {"volume": 11.43, "a": 5.74, "b": 4.997, "c": 7.971}, "vCPU_hours": 0.088, "longest_run": "revPBE+D3 relaxation (20 atoms, 54 k-points, 7 steps): 43 s on 4 vCPUs (Intel Xeon)"}], "meta-GGAs": [{"method": "r²SCAN", "program": "dft", "values": {"volume": 11.21, "a": 5.695, "b": 4.956, "c": 7.945}, "vCPU_hours": 0.15, "longest_run": "r²SCAN single point (20 atoms, 54 k-points, spin-polarised): 21 s on 4 vCPUs (AMD EPYC)"}, {"method": "r²SCAN+D3", "program": "dft", "values": {"volume": 11.06, "a": 5.657, "b": 4.941, "c": 7.91}, "vCPU_hours": 0.19, "longest_run": "r²SCAN+D3 relaxation (20 atoms, 54 k-points, 9 steps): 25 s on 16 vCPUs (AMD EPYC)"}, {"method": "r²SCAN+D4", "program": "dft", "values": {"volume": 11.09, "a": 5.668, "b": 4.945, "c": 7.915}, "vCPU_hours": 0.25, "longest_run": "r²SCAN+D4 relaxation (20 atoms, 54 k-points, 8 steps): 36 s on 16 vCPUs (AMD EPYC)"}, {"method": "r²SCAN+rVV10", "program": "dft", "values": {"volume": 11.02, "a": 5.644, "b": 4.94, "c": 7.907}, "vCPU_hours": 0.27, "longest_run": "r²SCAN+rVV10 single point (20 atoms, 54 k-points, spin-polarised): 30 s on 4 vCPUs (AMD EPYC)"}], "hybrid functionals": [{"method": "B3LYP", "program": "dft", "values": {"volume": 11.69, "a": 5.835, "b": 4.998, "c": 8.017}, "vCPU_hours": 0.8, "longest_run": "B3LYP relaxation (20 atoms, 18 k-points, 7 steps): 88 s on 16 vCPUs (AMD EPYC)"}, {"method": "HSE06", "program": "dft", "values": {"volume": 11.41, "a": 5.768, "b": 4.964, "c": 7.968}, "vCPU_hours": 0.98, "longest_run": "HSE06 relaxation (20 atoms, 18 k-points, 8 steps): 2.5 min on 16 vCPUs (AMD EPYC)"}, {"method": "HSE06+D3", "program": "dft", "values": {"volume": 11.04, "a": 5.675, "b": 4.93, "c": 7.888}, "vCPU_hours": 1.2, "longest_run": "HSE06+D3 relaxation (20 atoms, 18 k-points, 6 steps): 2.2 min on 16 vCPUs (AMD EPYC)"}, {"method": "HSEsol", "program": "dft", "values": {"volume": 10.96, "a": 5.649, "b": 4.917, "c": 7.892}, "vCPU_hours": 0.62, "longest_run": "HSEsol relaxation (20 atoms, 18 k-points, 5 steps): 87 s on 16 vCPUs (AMD EPYC)"}, {"method": "PBE0", "program": "dft", "values": {"volume": 11.39, "a": 5.76, "b": 4.962, "c": 7.967}, "vCPU_hours": 0.7, "longest_run": "PBE0 relaxation (20 atoms, 18 k-points, 8 steps): 99 s on 16 vCPUs (AMD EPYC)"}, {"method": "r²SCAN0", "program": "dft", "values": {"volume": 11.1, "a": 5.681, "b": 4.932, "c": 7.92}, "vCPU_hours": 0.75, "longest_run": "r²SCAN0 relaxation (20 atoms, 18 k-points, 6 steps): 1.9 min on 16 vCPUs (Intel Xeon)"}, {"method": "r²SCANh", "program": "dft", "values": {"volume": 11.16, "a": 5.689, "b": 4.946, "c": 7.935}, "vCPU_hours": 0.82, "longest_run": "r²SCANh relaxation (20 atoms, 18 k-points, 6 steps): 2.0 min on 16 vCPUs (AMD EPYC)"}]}}